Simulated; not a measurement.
{"formula": "Mg2Si", "space_group": "Fm-3m", "property": "the elastic constants, and the bulk, shear and Young's moduli", "method": {"name": "small strains, starting from the crystal as relaxed in r²SCAN+rVV10", "program": "our DFT code", "run_in": "r²SCAN+rVV10", "as_run": ["Our DFT code strained the relaxed crystal, in r²SCAN+rVV10."], "in_general": "The cell is strained slightly along each independent direction, its atoms are relaxed, and the elastic constants are read from the stresses, in the ground state's own method and magnetic order. The moduli are Hill's means for a dense polycrystal at 0 K. They say how a perfect crystal gives at first, and nothing of when it yields or breaks. Our DFT code, VASP or ABINIT gives the forces and stresses, and our own scripts fit the constants to them. Outside our DFT code they also relax the atoms, and they correct VASP's stress for its cutoff."}, "notes": ["Our DFT code strained the relaxed crystal, in r²SCAN+rVV10."], "structure": {"cell": {"a": 6.327}, "sites": [["Mg", "8c", 0.25, 0.25, 0.25], ["Si", "4a", 0, 0, 0]], "relaxed_in": "r²SCAN+rVV10", "starting_structure": "a measured one from the Crystallography Open Database"}, "values": {"bulk_modulus_in_GPa": 59, "shear_modulus_in_GPa": 52, "Young's_modulus_in_GPa": 120}, "notes_on_the_results": {"notes": ["Elastic constants in GPa (atoms relaxed under strains of about 1%): C₁₁ = 129, C₁₂ = 23.9, C₄₄ = 50.9.", "A polycrystal, by Hill's mean: bulk modulus 59.0 GPa, shear modulus 51.5 GPa, Young's modulus 120 GPa, Poisson's ratio 0.16."]}, "run_times": {"this_calculation": ["Our DFT code, r²SCAN+rVV10 relaxation in a fixed cell for the elastic constants, 2 runs (3 atoms, 17×17×17 k-mesh, 3 steps): 13 to 76 s each on 16 vCPUs (Intel Xeon)."]}}